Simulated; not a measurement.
{"material": "amorphous SiO₂/largely crystalline HfO₂ with an oxide layer of 75% Gd and 25% Mg", "family": "dipole layers between amorphous silica and largely crystalline hafnia", "design": {"dopant": "Gd", "codopant": "Mg", "share": 25}, "added_cations_1e14_per_cm2": {"Gd": 5.44, "Mg": 1.81}, "method": "Learned potentials made this structure. NEP89 quenched the two films, and PET-MAD relaxed them, and then, with every mass set to 25 u, melted the middle of the stack at 5000 K, held it at 3200 K for 4.5 ps, cooled it to 1400 K in 9 ps and then to 100 K, and relaxed it. r²SCAN in VASP at 420 eV (PAW, Γ point, dipole correction) then relaxed it for up to 12 steps, towards 0.12 eV/Å. Atoms tagged 0 stayed where the potentials put them, and those tagged 2 moved as one body. A threshold shift is the vacuum step of a blank, which is the same stack with a layer of HfO₂, less this stack's. The learned potential is poor for open 4f shells, so it melted Y in place of Gd, and only the DFT relaxation tells the two apart. There Gd is trivalent, with its 4f electrons held in the core, so their levels are left out of the gap. Our DFT code has no PAW file of Eu, Gd or Yb with 4f in the core, so VASP calculated these cells. The undoped ones are our DFT code's.", "check_against_measurements": "This method missed its check: for six elements, differences between mean shifts were 0.32 V off, where 0.25 was allowed and predicting no change gives 0.44. That supports a large change's direction, and not its size. The other quantities are unchecked. Measured with Gd alone, in other stacks: about −0.35 V from a cap of unknown dose, though +0.11 V without the gate's silicon overlayer (Caraveo-Frescas et al., Applied Physics Letters, 2012).", "limits": "There is no silicon channel, gate metal or fixed charge, and the layer was put at the interface by hand. The potentials have no explicit long-range electrostatics. PET-MAD's energies favour large dipoles more than r²SCAN's do, so it probably exaggerates differences between layers. The slab's free faces can set its gap. The melt's height is fixed by an assumed volume for each oxide, which the added thickness mostly repeats.", "note": "This is one small glass. Its step scatters from glass to glass by 0.6 to 1.2 V, depending on the layer, so only the mean of many is a prediction. A state's shares are of its weight inside VASP's PAW spheres, and another division would give other shares.", "zero_of_the_shifts": "The blank only adds HfO₂ to HfO₂, which should shift nothing, yet its vacuum step lies 0.26 ± 0.05 V from that of the stack with no layer, for an unknown cause. So the zero of these shifts is unsure by about that much, and those from the blank were mostly more negative than the measured ones.", "threshold_shift_of_all_cells_V": {"mean": -0.456, "standard_error": 0.075, "cells": 126, "mean_from_the_stack_with_no_layer": -0.186}, "r2SCAN": {"vacuum_step_hafnia_less_silica_eV": -0.859, "slab_gap_eV": 4.054, "highest_filled_state_shares": {"O": 0.99, "Si": 0.01, "Hf": 0.0, "Gd": 0.0, "Mg": 0.0}, "lowest_empty_state_shares": {"O": 0.14, "Si": 0.0, "Hf": 0.86, "Gd": 0.0, "Mg": 0.0}, "threshold_shift_V": 0.085, "largest_force_left_eV_per_angstrom": 0.294, "dopants": {"Gd": {"effective_coordination_number": 5.25, "oxygen_bond_angstrom": 2.279, "share_of_its_oxygens_on_Si": 0.36, "share_of_its_oxygens_on_Hf": 0.68}, "Mg": {"effective_coordination_number": 4.14, "oxygen_bond_angstrom": 1.959, "share_of_its_oxygens_on_Si": 0.67, "share_of_its_oxygens_on_Hf": 0.44}}, "Si_O_Si_bridges": 40, "oxygens_on_one_Si": 16, "O_O_bonds": 0}, "structure_from_the_learned_potentials": {"cell_angstrom": [10.5, 10.5, 29.0], "elements": "O O O O O O Si O O O O Si O Si O O O O O O Si Si O O O Si O O Si Si O O Si O O O Si Si O O O Si O Si O Si O O O O O Si Si Si O O Si Si O Si O Si O Si O O O Si O O O Si O O O Hf O O O Hf Hf Hf O O O Hf Hf O O O O O O O O O O O Hf O O Hf O Hf O Hf O O Hf Hf O O Hf O O Hf Hf Hf O O O O O Hf Hf Hf O O O O O O Hf O O O Hf Hf O O Hf Hf O O O Gd Gd O Gd O O Mg Gd O O O O Gd O Gd O O Mg", "tags": "1000110101101101010001000110101111010011010010111001100011011011001000101211222212112122121222211111122121122121211221122221211112122112111222121111111111111111111", "positions_angstrom": [[2.847, 3.828, 12.173], [0.661, 9.747, 8.174], [6.392, 0.08, 5.909], [7.056, 6.276, 7.798], [2.114, 2.805, 14.666], [6.772, 4.274, 9.72], [3.548, 4.322, 8.42], [4.466, 0.848, 15.364], [1.014, 5.761, 5.551], [9.939, 8.513, 12.403], [7.919, 3.851, 15.11], [2.032, 4.522, 5.85], [1.508, 9.198, 10.556], [7.436, 8.978, 9.694], [0.21, 8.219, 6.056], [8.735, 1.977, 9.412], [8.786, 9.761, 6.898], [3.642, 5.167, 9.819], [6.623, 9.384, 8.323], [3.448, 2.837, 9.068], [7.683, 5.137, 8.729], [4.895, 5.573, 15.927], [4.848, 4.446, 7.451], [6.923, 8.059, 5.973], [3.56, 4.6, 5.198], [9.855, 6.948, 9.344], [5.241, 3.891, 11.656], [0.083, 6.417, 7.962], [1.543, 10.342, 9.447], [8.781, 2.547, 7.923], [6.644, 7.944, 10.639], [2.018, 1.893, 17.484], [0.839, 8.154, 11.62], [1.949, 8.026, 12.755], [0.452, 0.403, 5.795], [1.391, 0.422, 12.94], [10.4, 6.648, 6.352], [6.131, 1.59, 6.476], [0.55, 2.834, 12.503], [1.208, 5.182, 13.711], [1.228, 3.154, 5.401], [1.268, 2.649, 16.09], [7.602, 1.926, 7.035], [0.953, 1.858, 6.362], [8.95, 8.339, 9.345], [5.069, 4.354, 5.844], [8.745, 5.845, 9.752], [7.552, 10.387, 10.518], [7.566, 5.043, 12.218], [2.431, 1.623, 6.971], [10.278, 2.245, 7.416], [0.633, 1.374, 11.811], [8.287, 1.296, 10.804], [3.51, 1.493, 8.163], [5.62, 2.829, 5.524], [5.017, 1.381, 7.629], [7.579, 5.453, 15.145], [6.811, 3.943, 11.345], [8.871, 6.285, 5.866], [3.926, 4.796, 11.43], [1.165, 1.213, 10.274], [7.275, 6.494, 6.207], [4.013, 6.217, 12.202], [1.673, 3.745, 13.303], [2.263, 4.556, 7.462], [8.531, 4.134, 7.791], [9.597, 0.9, 11.659], [10.399, 9.663, 6.728], [6.222, 5.468, 5.452], [3.064, 0.186, 8.972], [0.388, 6.94, 10.592], [7.186, 9.444, 6.788], [5.518, 1.755, 17.878], [3.997, 10.25, 23.79], [9.791, 6.547, 17.945], [9.266, 2.2, 19.56], [9.234, 2.604, 21.788], [7.494, 7.81, 23.744], [7.5, 10.253, 23.793], [5.745, 3.851, 23.372], [5.82, 2.575, 19.71], [7.496, 1.193, 22.268], [0.831, 4.106, 16.607], [7.404, 1.27, 20.146], [3.995, 2.557, 23.74], [3.223, 10.47, 14.049], [4.0, 6.438, 22.267], [9.247, 0.074, 21.979], [2.097, 7.028, 17.928], [3.994, 5.001, 23.798], [5.0, 9.575, 17.493], [2.24, 2.597, 21.787], [0.5, 4.997, 23.802], [9.242, 7.851, 21.787], [5.749, 0.074, 21.975], [2.561, 4.413, 19.04], [5.118, 6.584, 17.27], [7.328, 1.471, 16.086], [0.609, 10.257, 17.596], [7.496, 6.532, 20.116], [7.711, 3.202, 18.573], [5.749, 9.103, 23.365], [5.742, 2.601, 21.784], [5.647, 6.339, 19.223], [7.495, 5.002, 23.802], [6.797, 3.221, 16.814], [6.68, 8.419, 13.25], [0.49, 2.555, 23.743], [9.244, 3.852, 23.377], [3.854, 0.635, 17.262], [5.748, 5.322, 21.983], [0.575, 1.315, 20.155], [7.497, 6.441, 22.272], [3.964, 6.964, 20.061], [6.025, 5.786, 14.737], [2.25, 9.1, 23.365], [0.5, 6.435, 22.27], [8.602, 7.63, 16.566], [3.886, 8.633, 14.418], [2.256, 7.846, 21.78], [7.489, 2.559, 23.745], [4.004, 7.808, 23.738], [9.248, 5.325, 21.99], [2.115, 8.056, 19.621], [3.996, 1.188, 22.265], [0.942, 5.276, 18.225], [0.624, 6.572, 20.149], [9.398, 0.765, 18.155], [4.664, 10.437, 12.728], [0.505, 7.806, 23.737], [2.533, 9.77, 18.502], [2.248, 5.319, 21.98], [9.248, 9.104, 23.37], [2.217, 10.103, 16.006], [10.204, 8.98, 16.286], [0.498, 10.246, 23.796], [9.282, 7.531, 19.634], [2.082, 2.66, 19.649], [0.104, 3.679, 19.267], [2.245, 0.071, 21.976], [0.496, 1.187, 22.27], [2.246, 3.851, 23.373], [3.926, 1.725, 19.989], [5.749, 7.85, 21.78], [7.584, 5.734, 16.761], [10.279, 9.864, 14.174], [3.506, 8.095, 16.529], [7.394, 2.411, 11.574], [7.175, 10.417, 17.736], [8.056, 8.497, 18.383], [0.24, 8.978, 19.195], [2.636, 6.467, 13.676], [6.526, 10.296, 14.342], [3.482, 6.116, 15.412], [5.042, 4.038, 16.377], [0.089, 1.558, 15.759], [8.545, 0.441, 13.983], [4.875, 8.298, 12.178], [5.475, 4.447, 19.302], [8.116, 7.115, 12.348], [7.382, 9.09, 15.982], [8.589, 6.616, 14.612], [8.845, 2.086, 14.932]]}, "structure_after_r2SCAN": {"cell_angstrom": [10.5, 10.5, 29.0], "elements": "O O O O O O Si O O O O Si O Si O O O O O O Si Si O O O Si O O Si Si O O Si O O O Si Si O O O Si O Si O Si O O O O O Si Si Si O O Si Si O Si O Si O Si O O O Si O O O Si O O O Hf O O O Hf Hf Hf O O O Hf Hf O O O O O O O O O O O Hf O O Hf O Hf O Hf O O Hf Hf O O Hf O O Hf Hf Hf O O O O O Hf Hf Hf O O O O O O Hf O O O Hf Hf O O Hf Hf O O O Gd Gd O Gd O O Mg Gd O O O O Gd O Gd O O Mg", "tags": "1000110101101101010001000110101111010011010010111001100011011011001000101211222212112122121222211111122121122121211221122221211112122112111222121111111111111111111", "positions_angstrom": [[2.635, 3.825, 12.086], [0.661, 9.747, 8.174], [6.392, 0.08, 5.909], [7.056, 6.276, 7.798], [1.618, 2.976, 14.494], [6.72, 4.292, 9.689], [3.548, 4.322, 8.42], [3.89, 0.661, 15.024], [1.014, 5.761, 5.551], [9.717, 8.56, 12.206], [7.346, 3.675, 14.727], [2.032, 4.522, 5.85], [1.522, 9.218, 10.543], [7.439, 8.916, 9.646], [0.21, 8.219, 6.056], [8.654, 1.949, 9.4], [8.786, 9.761, 6.898], [3.555, 5.212, 9.769], [6.623, 9.384, 8.323], [3.448, 2.837, 9.068], [7.683, 5.137, 8.729], [4.419, 5.454, 15.715], [4.848, 4.446, 7.451], [6.923, 8.059, 5.973], [3.56, 4.6, 5.198], [9.865, 6.928, 9.342], [5.053, 3.892, 11.569], [0.083, 6.417, 7.962], [1.529, 10.356, 9.424], [8.781, 2.547, 7.923], [6.619, 7.792, 10.438], [1.429, 1.762, 17.144], [0.681, 8.258, 11.569], [1.67, 8.245, 12.846], [0.452, 0.403, 5.795], [1.151, 0.485, 12.798], [10.4, 6.648, 6.352], [6.131, 1.59, 6.476], [0.303, 2.953, 12.209], [0.901, 5.362, 13.333], [1.228, 3.154, 5.401], [0.692, 2.605, 15.795], [7.602, 1.926, 7.035], [0.953, 1.858, 6.362], [8.96, 8.316, 9.3], [5.069, 4.354, 5.844], [8.749, 5.829, 9.774], [7.464, 10.302, 10.502], [7.391, 4.912, 12.239], [2.431, 1.623, 6.971], [10.278, 2.245, 7.416], [0.458, 1.444, 11.676], [8.127, 1.25, 10.762], [3.51, 1.493, 8.163], [5.62, 2.829, 5.524], [5.017, 1.381, 7.629], [7.061, 5.278, 14.828], [6.629, 3.882, 11.29], [8.871, 6.285, 5.866], [3.726, 4.781, 11.378], [1.025, 1.224, 10.157], [7.275, 6.494, 6.207], [3.721, 6.222, 12.101], [1.346, 3.87, 13.099], [2.263, 4.556, 7.462], [8.531, 4.134, 7.791], [9.439, 0.904, 11.631], [10.399, 9.663, 6.728], [6.222, 5.468, 5.452], [3.064, 0.186, 8.972], [0.422, 6.969, 10.566], [7.186, 9.444, 6.788], [4.901, 1.684, 17.562], [3.378, 10.133, 23.484], [9.176, 6.398, 17.68], [8.688, 2.078, 19.283], [8.615, 2.487, 21.482], [6.874, 7.693, 23.438], [6.88, 10.136, 23.486], [5.126, 3.734, 23.066], [5.214, 2.411, 19.4], [6.877, 1.076, 21.961], [0.129, 3.985, 16.395], [6.812, 1.122, 19.853], [3.376, 2.44, 23.433], [2.784, 10.021, 13.74], [3.381, 6.321, 21.96], [8.628, -0.043, 21.672], [1.47, 6.87, 17.692], [3.375, 4.884, 23.492], [4.434, 9.54, 17.266], [1.621, 2.48, 21.481], [-0.119, 4.88, 23.496], [8.622, 7.734, 21.481], [5.13, -0.042, 21.669], [1.976, 4.24, 18.706], [4.67, 6.44, 17.085], [6.793, 1.373, 15.843], [0.043, 10.073, 17.396], [6.906, 6.379, 19.848], [7.145, 3.038, 18.322], [5.13, 8.986, 23.058], [5.123, 2.484, 21.478], [5.056, 6.169, 19.03], [6.876, 4.885, 23.496], [6.3, 3.166, 16.539], [6.46, 8.293, 12.996], [-0.129, 2.438, 23.437], [8.624, 3.735, 23.071], [3.29, 0.564, 16.886], [5.129, 5.205, 21.676], [-0.012, 1.172, 19.866], [6.877, 6.324, 21.966], [3.335, 6.813, 19.783], [5.509, 5.71, 14.491], [1.631, 8.982, 23.059], [-0.119, 6.318, 21.964], [8.048, 7.495, 16.312], [3.698, 8.366, 14.327], [1.637, 7.73, 21.474], [6.87, 2.442, 23.439], [3.384, 7.691, 23.432], [8.629, 5.208, 21.684], [1.503, 7.912, 19.357], [3.377, 1.072, 21.959], [0.34, 5.146, 17.991], [0.019, 6.424, 19.874], [8.894, 0.676, 17.853], [4.259, 10.164, 12.448], [-0.114, 7.689, 23.431], [1.948, 9.595, 18.214], [1.629, 5.202, 21.674], [8.628, 8.987, 23.064], [1.653, 9.894, 15.662], [9.603, 8.866, 16.072], [-0.121, 10.129, 23.49], [8.671, 7.377, 19.355], [1.489, 2.517, 19.363], [-0.473, 3.558, 19.057], [1.626, -0.046, 21.67], [-0.124, 1.07, 21.963], [1.627, 3.734, 23.066], [3.319, 1.591, 19.722], [5.13, 7.733, 21.474], [7.046, 5.393, 16.479], [9.89, 9.972, 14.026], [3.013, 7.965, 16.408], [7.149, 2.325, 11.475], [6.614, 10.325, 17.513], [7.487, 8.362, 18.142], [-0.356, 8.824, 18.949], [2.419, 6.563, 13.55], [6.007, 10.147, 14.144], [2.965, 5.957, 15.296], [4.533, 3.904, 16.108], [-0.438, 1.522, 15.306], [8.016, 0.326, 13.683], [4.768, 8.157, 11.782], [4.902, 4.287, 19.053], [7.997, 7.001, 12.222], [6.804, 8.918, 15.776], [8.127, 6.464, 14.453], [8.245, 1.966, 14.63]]}, "run_times": ["melt and quench of 2 cells with the learned potential PET-MAD, 64 runs (163 atoms): 2,871 to 4,697 s each on 4 vCPUs (AMD EPYC).", "r²SCAN relaxation in VASP, 126 runs (163 atoms): 988 to 4,144 s each on 16 vCPUs (AMD EPYC, Intel Xeon).", "HSE06 single point in VASP, 4 runs (163 atoms): 1,244 to 1,640 s each on 16 vCPUs (AMD EPYC, Intel Xeon)."]}